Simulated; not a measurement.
{"formula": "SrZnIrO5", "space_group": "C2/c", "property": "altermagnetism and spin splitting", "method": {"name": "r²SCAN", "program": "dft", "known_error": "Its classing of a given order agreed with a second analysis for all 137 antiferromagnets in our tests, so it is as sure as the calculated order and structure."}, "notes": ["The values leave out spin–orbit coupling.", "The remaining notes are on the crystal's structure and ground state.", "With spin–orbit coupling a gap in r²SCAN is usually too narrow, so it needn't be nearer the real one than the gap without.", "The magnetic orders were compared without spin–orbit coupling, which is strong on Ir, and can change which is lowest.", "r²SCAN can choose the wrong magnetic order, or give one to a crystal that really has none."], "caution": "The crystal's structure or ground state is in some doubt; see the notes after the results.", "structure": {"cell": {"a": 6.605, "b": 9.383, "c": 7.229, "beta": 111.18}, "sites": [["Sr", "4e", 0, 0.3392, 0.25], ["Zn", "4e", 0, 0.6876, 0.25], ["Ir", "4a", 0, 0, 0], ["O", "4e", 0, 0.069, 0.25], ["O", "8f", 0.1, 0.1883, 0.5923], ["O", "8f", 0.2021, 0.4419, 0.9364]], "relaxed_in": "r²SCAN", "starting_structure": "a calculated one from the Alexandria database"}, "values": {"is_altermagnet": false, "largest_spin_moment_within_a_sphere_μB": 1.03, "best_other_order_less_best_altermagnet_meV_per_magnetic_atom": -24}, "ground_state": {"method": "r²SCAN", "program": "dft", "energy_above_hull_meV_per_atom": 29, "magnetic_order": "antiferromagnetic"}, "notes_on_the_results": {"notes": ["In the calculated order, spins are opposed in all of the Ir–Ir pairs at 3.61 Å. The real crystal's pattern can be another.", "It isn't an altermagnet, since a translation takes one spin's atoms to the other's, which makes the two spins' bands the same at every k-point. Of the orders that were searched, the best altermagnet lies 24 meV per Ir higher. That compares the best order of each sort on the structure and k-points of the search's rougher runs, and so leaves out what each gains by relaxing.", "The remaining notes are on the crystal's structure and ground state.", "The ground state's band edges weren't searched for again with spin–orbit coupling, so its gap with that may be too wide.", "Without a U, the gap in r²SCAN of a compound with moments on an open d shell can be several times too narrow."]}}